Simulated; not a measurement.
{"formula": "CuAu2Zn6", "space_group": "Immm", "property": "optical response and colour of a metal", "method": {"name": "r²SCAN", "program": "dft", "known_error": "In our tests on 21 metals, its reflectance near 633 nm missed the measured one by 4 percentage points in the median, but by 19 to 28 in copper, TiN and AuAl₂, and in an earlier test by 38 in VN."}, "notes": ["The spectrum is that of independent particles, without local fields or spin–orbit coupling. The free electrons' damping isn't calculated, but taken as 0.1 eV. The transitions between bands are smeared by 0.1 eV, and their lifetimes, which would smooth peaks and dips, are left out.", "A reflectance is a flat surface's at normal incidence, and the colour is that of its mirror reflection in daylight. They and ε are means over polarisations. The film is free-standing and has that mean ε, and the sunlight is AM1.5G. The sphere is far smaller than the wavelength, and a value for a range is a mean over photon energy.", "r²SCAN puts the filled d bands of Au too high, so any transitions from them begin too low, in a true metal by some tenths of an eV.", "The lowest plasmon is taken as the first energy at which ε₁ rises through zero with an ε₂ under 2, or under 5 if that zero is sharp. The strongest peak of energy loss can lie far higher. Over 8 eV ε₁ often grazes zero, so the plasmon can be many eV wide, and another zero could have counted. Its energy hasn't been tested against measurement."], "structure": {"cell": {"a": 3.068, "b": 7.087, "c": 13.05}, "sites": [["Cu", "2a", 0, 0, 0], ["Au", "4i", 0, 0, 0.3344], ["Zn", "4h", 0, 0.2123, 0.5], ["Zn", "8l", 0, 0.189, 0.1619]], "relaxed_in": "r²SCAN", "starting_structure": "a calculated one from the Alexandria database"}, "values": {"unscreened_plasma_energy_of_free_electrons_eV": 7.71, "least_unscreened_plasma_energy_over_polarisations_eV": 6.96, "polarisation_of_plasmon_and_onset": "along c", "lowest_plasmon_eV": 10.7, "interband_onset_eV": null, "reflectance_percent": {"450 nm": 63, "550 nm": 81, "633 nm": 84, "650 nm": 84}, "permittivity_at_633_nm": {"ε1": -22, "ε2": 13}, "interband_ε2": {"0.5 eV": 78, "0.75 eV": 38, "1 eV": 36, "1.25 eV": 25, "1.5 eV": 18, "2 eV": 11, "3 eV": 8.6, "5 eV": 4.1}, "plasmonic_quality_−ε1/ε2_at_633_nm": 1.7, "colour_CIELAB": {"L*": 92, "a*": -1, "b*": 13, "C*": 13}, "sunlight_absorbed_by_an_opaque_piece_percent": 19, "daylight_through_a_10_nm_film_percent": 30, "width_of_hyperbolic_range_eV": 0.0, "absorption_of_a_small_sphere_in_water_um2_per_um3": {"400 to 700 nm": 18, "700 to 1350 nm": 1.9}, "mean_interband_ε2_from_800_to_2500_nm": 35}, "ground_state": {"method": "r²SCAN", "program": "dft", "energy_above_hull_meV_per_atom": 66, "magnetic_order": "none"}, "notes_on_the_results": {"notes": ["The free electrons' plasma energy is 7.71 eV (7.0 along a, 8.0 along b and 8.2 along c). The plasmon is given for light polarised along c, where the crystal conducts best. With the transitions between bands, the lowest plasmon lies at 10.70 eV, where that polarisation's ε₁ rises through zero and ε₂, with the free electrons' part, is 1.5.", "Up to 8 eV, the mean ε₂ of the transitions between bands has a local peak of 9.1 at 3.2 eV. For light polarised along c, the ε₂ of the transitions between bands is already over 1 at 0.3 eV, the lowest energy that is looked at, so no onset is given. A clear window, in which it stays under 1 just above the plasmon, is looked for only where the plasmon lies under 5 eV.", "At 633 nm, by axis, ε is −24 + 25i along a, −21 + 9.3i along b and −22 + 5.1i along c. Depending on the polarisation, it reflects 77% along a, 85% along b and 91% along c, a contrast of 14 points.", "The absorption of a small sphere of it in water has no strong, clear peak between 0.5 and 5 eV, but rises to 131 μm² per μm³ by 5 eV. The sphere's plasmon needs ε₁ near −3.5 and a small ε₂.", "The remaining notes are on the crystal's structure and ground state.", "The crystal's relaxation began in space group C2/m with 9 atoms in the primitive cell, and ended within 0.03 Å of the higher symmetry of space group Immm."]}, "run_times": {"this_property": ["r²SCAN single point with independent-particle optics (9 atoms, 432 k-points, 216-point k-mesh for the optics, 111 bands, k·p interpolation between the k-points): 2.2 min on 4 vCPUs (AMD EPYC)."]}}